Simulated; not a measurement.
{"material": "amorphous As₃₄Te₆₆", "nominal_atomic_percent": {"As": 34.0, "Te": 66.0}, "how_its_cells_were_made": "A learned potential (a NEP) cooled 6 melts of about 100 atoms (starting temperature 1200 K) at 0.7 to 2.1 K/ps, under 0.3 GPa, and another, PET-MAD, annealed them. VASP, in r²SCAN+rVV10 without spin, then relaxed each glass's atoms and volume at 0 K. The melts were cooled under a load, which was chosen to bring six trial glasses near their measured densities. So fast a quench leaves more disorder than a real glass has, and the composition may really crystallise or unmix.", "cell": "Number 5 of 6. One cell's values scatter about the glass's.", "atoms_in_the_cell": {"As": 34, "Te": 66}, "structure": {"method": "A learned potential's quench, last relaxed in r²SCAN+rVV10 by our DFT code.", "cubic_cell_side_angstrom": 14.962, "positions_angstrom": {"As": [[9.76, 6.09, 6.31], [6.02, 5.22, 8.42], [1.75, 2.82, 10.94], [11.81, 7.21, 10.66], [14.53, 13.42, 7.28], [7.8, 7.51, 7.06], [3.63, 13.27, 3.41], [5.78, 12.71, 4.51], [5.4, 12.82, 6.94], [8.16, 12.01, 14.69], [4.18, 5.51, 4.68], [3.29, 7.53, 5.85], [9.69, 6.92, 3.98], [1.69, 12.06, 4.41], [11.29, 5.84, 12.75], [11.93, 1.33, 4.59], [2.42, 7.89, 11.76], [1.76, 12.28, 6.86], [3.32, 14.17, 6.82], [5.84, 1.38, 13.0], [0.18, 6.76, 4.45], [9.09, 8.1, 9.11], [13.6, 9.41, 12.88], [0.89, 7.59, 6.66], [8.99, 6.76, 13.05], [3.45, 1.89, 4.09], [7.55, 9.81, 6.18], [14.89, 13.7, 3.81], [1.77, 12.56, 0.42], [12.75, 11.96, 0.02], [10.38, 0.1, 14.78], [4.04, 11.12, 10.03], [5.16, 4.02, 6.4], [2.42, 11.51, 13.24]], "Te": [[6.08, 8.84, 14.52], [9.75, 1.69, 3.09], [9.95, 10.53, 5.16], [0.43, 6.03, 0.5], [14.44, 3.76, 11.56], [5.49, 3.09, 9.9], [14.39, 7.51, 11.25], [8.9, 12.25, 9.11], [10.75, 10.66, 7.82], [12.55, 14.34, 1.18], [0.07, 14.93, 13.93], [12.32, 7.48, 14.55], [3.87, 11.4, 1.55], [7.65, 3.71, 5.52], [1.52, 10.33, 9.83], [6.26, 12.05, 12.85], [7.42, 14.04, 1.26], [7.92, 6.24, 10.72], [7.94, 2.45, 14.33], [0.93, 0.78, 9.42], [7.62, 5.5, 3.34], [11.17, 10.79, 1.75], [2.1, 8.37, 3.63], [8.85, 13.83, 5.1], [14.81, 11.07, 1.5], [9.3, 1.63, 10.35], [5.37, 2.78, 2.5], [10.67, 3.88, 9.52], [6.43, 0.32, 4.98], [14.53, 2.46, 2.4], [5.78, 9.37, 4.26], [3.38, 14.49, 9.44], [0.29, 11.91, 11.73], [10.56, 0.39, 6.68], [7.25, 1.53, 8.43], [9.89, 9.06, 14.91], [3.84, 3.18, 0.27], [6.79, 14.36, 11.38], [4.9, 8.83, 11.17], [13.36, 12.08, 5.37], [13.15, 14.79, 11.87], [7.49, 8.77, 1.93], [0.02, 5.56, 8.1], [3.33, 5.96, 0.36], [10.78, 3.56, 1.36], [1.66, 9.01, 14.02], [2.66, 14.82, 12.82], [12.37, 3.74, 5.67], [11.36, 9.67, 11.41], [2.31, 4.0, 8.48], [14.83, 3.47, 14.61], [12.91, 8.31, 4.49], [3.77, 6.37, 9.23], [1.98, 4.08, 4.42], [4.51, 10.36, 7.54], [10.11, 13.0, 13.21], [7.23, 5.11, 14.19], [12.7, 2.51, 8.19], [1.75, 0.77, 2.35], [11.52, 1.72, 12.98], [12.1, 7.42, 6.98], [3.61, 5.61, 12.54], [0.09, 0.54, 5.78], [7.81, 9.99, 10.47], [11.8, 5.58, 2.96], [4.99, 14.71, 14.87]]}}, "density": {"method": "The volume that VASP's r²SCAN+rVV10 gave after the learned potential's quench.", "known_error": "It was about 4% under the measured density in 32 chalcogenide glasses and films.", "g_per_cm3": 5.44}, "thermal_conductivity": {"method": "Calculated by the harmonic theory of Allen and Feldman, in r²SCAN+rVV10 without spin, by our plane-wave PAW DFT code. That relaxed the cell's atoms again at its volume, to 0.003 eV/Å, and found its force constants by perturbation theory, at 300 eV and Γ. They were interpolated to 4×4×4 wavevectors. The long-ranged forces of the Born charges are left out in this cell, where the filled and empty levels at that k-point, which may be a defect's, lie within 0.5 eV, and the levels there are smeared by 0.05 eV. A mode's diffusivity sums its couplings to the others by the heat flux, and we gave that sum's delta function a Gaussian's standard deviation of 0.28 meV, which is four spacings of the lower half of the modes. The modes have Bose–Einstein statistics, and the structure is frozen at every temperature. Anharmonicity, the long free paths of sound waves, any electrons' heat and a film's interfaces are left out.", "known_error": "It usually reads low, and it failed its check on changes. For about 35 chalcogenide glasses and films at room temperature, it gave a median of about 0.75 of the measured value, and 0.6 to 1.15 for eight in ten. Most bulk selenides read about 0.7, as did Ge₂Sb₂Te₅, the best-measured film, while one laboratory's films and two Te-rich glasses mostly read high. It followed the changes among bulk Ge–Ga–Se glasses, but among like tellurides it did worse than assuming none. Other temperatures are unchecked, and many such glasses soften or crystallise below 600 K.", "at_300_k_w_per_m_k": 0.126, "along_x_y_and_z_at_300_k_w_per_m_k": [0.137, 0.123, 0.119], "by_temperature_w_per_m_k": {"100 K": 0.119, "150 K": 0.123, "200 K": 0.125, "250 K": 0.126, "300 K": 0.126, "400 K": 0.127, "500 K": 0.127, "600 K": 0.127}}, "notes_on_the_results": {"remarks": ["1 of the 6 melts showed Bragg peaks at first, and ended amorphous only when cooled again, faster."]}, "run_times": ["r²SCAN+rVV10 relaxation, perturbation theory and Allen–Feldman sums in our DFT code (100 atoms): 3,297 s on 16 vCPUs (AMD EPYC)."]}